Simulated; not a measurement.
{"formula": "Pd2PtTe2", "space_group": "Ibam", "property": "relaxed structure and formation energy", "method": {"name": "r²SCAN", "program": "our DFT code", "known_error": "On compounds other than oxides and halides in our tests, it missed measured formation enthalpies by 0.06 eV per atom and volumes by 1.6% on average. Its competing phases and elements may have used any of our builds. Put on one zero, their energies agreed within 0.13 meV per atom in nine of ten, but about one magnetic run in fifty ended in another state."}, "notes": ["A learned potential took the relaxation's first steps, and DFT finished it. No distortion of lower symmetry was looked for, except any that an order of spins or orbitals brings, so the crystal may be unstable against one.", "The values with spin–orbit coupling rest on a further run, with no atom moved. All the others leave it out. In our tests on six compounds, our DFT code and VASP differed by 0.01 eV per atom on average in the coupling's effect on the formation energy.", "The hull is built from a list of measured and predicted phases of these elements, in the same method. Most of those were relaxed by a learned potential and then loosely by DFT, which in a few left the potential's cell as it was.", "In our tests the cohesive energies of 22 transition metals missed by 0.4 eV per atom on average, and a compound carries its elements' errors in proportion.", "The states at the Fermi level are averaged over about 0.1 eV.", "The formation energy is relative to fcc Pd (ferromagnetic in r²SCAN, unlike the real metal; the moments lower that metal by about 10 meV per Pd atom), fcc Pt and trigonal Te.", "Our list of phases has no other structure of this formula, so none was compared."], "values": {"formation_energy_eV_per_atom": -0.289, "energy_above_hull_meV_per_atom": 78, "cohesive_energy_eV_per_atom": 3.97, "band_gap_eV": 0.0, "states_at_fermi_level_per_eV_per_atom": 0.66, "unenhanced_sommerfeld_coefficient_mJ_per_K2_per_mol_of_atoms": 1.55, "density_g_per_cm3": 10.97, "volume_Å3_per_atom": 20.07, "magnetic_order": "none", "formation_energy_with_spin_orbit_eV_per_atom": -0.266, "band_gap_with_spin_orbit_eV": 0.0, "states_at_fermi_level_with_spin_orbit_per_eV_per_atom": 0.67, "dimensions_of_bonding": 3, "is_polar": false, "nearest_neighbours_Å": {"Pd–Te": 2.63, "Pt–Te": 2.69}, "neighbours": {"Pd": "5 Te at 2.63 to 2.95 Å, 2 Pt at 2.97 Å and 3 Pd (1 at 3.06 and 2 at 3.34 Å)", "Pt": "4 Te at 2.69 Å, 2 Pt at 2.77 Å and 4 Pd at 2.97 Å [PtTe₄ tetrahedron, angles 104 to 118°]", "Te": "5 Pd at 2.63 to 2.95 Å and 2 Pt at 2.69 Å"}, "lowest_mixture_of_other_formulas": [{"formula": "Pd3Te2", "space_group": "R32", "share_of_atoms": 0.667, "formation_energy_eV_per_atom": -0.398, "structure_is_from": "OQMD"}, {"formula": "PtTe", "space_group": "R-3m", "share_of_atoms": 0.267, "formation_energy_eV_per_atom": -0.381, "structure_is_from": "the Materials Project"}, {"formula": "Pt", "share_of_atoms": 0.067}], "energy_above_that_mixture_meV_per_atom": 78}, "structure": {"cell": {"a": 6.537, "b": 11.082, "c": 5.54}, "sites": [["Pd", "8j", 0.1431, 0.3909, 0], ["Pt", "4a", 0, 0, 0.25], ["Te", "8j", 0.2468, 0.1486, 0]], "relaxed_in": "r²SCAN", "before_relaxation": {"source": "a calculated one from the Alexandria database", "space_group": "Ibam", "cell": {"a": 6.6, "b": 11.184, "c": 5.529}, "sites": [["Pd", "8j", 0.1398, 0.3913, 0], ["Pt", "4a", 0, 0, 0.25], ["Te", "8j", 0.2451, 0.1502, 0]]}}, "notes_on_the_results": {"notes": ["Through its 5 Te, Pd shares edges with 7 Pd and 2 Pt, and corners with 6 Pd (Pd–Te–Pd 114 to 180°) and 6 Pt. Through its 4 Te, Pt shares edges with 4 Pd and 2 Pt, and corners with 12 Pd.", "The relaxed crystal is itself among the listed phases, one built by analogy with a form of NiPd₂Te₂.", "No lower state came from starting with parallel or opposed spins."]}, "run_times": {"relaxation_and_ground_state": ["The learned potential PET-MAD, first guess at the structure, which DFT may not use (10 atoms): 14 s on 4 vCPUs (AMD EPYC).", "Our DFT code, r²SCAN single point, 11 runs (10 atoms): from 14 s (160 k-points, light settings) to 45 s (160 k-points, spin-polarised, light settings) on 4 vCPUs (Intel Xeon), summing to 5.0 min.", "Our DFT code, r²SCAN single point, 10 runs (spin-polarised, light settings): from 8 s (10 atoms, 160 k-points) to 49 s (20 atoms, 96 k-points) on 16 vCPUs, summing to 3.2 min.", "Our DFT code, r²SCAN relaxation (10 atoms, 240 k-points, 8 steps): 11 s on 16 vCPUs (AMD EPYC).", "Our DFT code, r²SCAN single point with band energies (10 atoms, 240 k-points, bands at 181 k-points): 15 s on 16 vCPUs (AMD EPYC).", "Our DFT code, r²SCAN single point with density of states (10 atoms, 135 k-points, 1,080-point k-mesh for the density of states): 10 s on 16 vCPUs (AMD EPYC).", "Our DFT code, r²SCAN+SOC single point with density of states (10 atoms, 135 k-points, 1,080-point k-mesh for the density of states): 75 s on 16 vCPUs (Intel Xeon).", "Together these used 1.7 vCPU-hours."]}}